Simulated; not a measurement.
{"material": "amorphous SiO₂/largely crystalline HfO₂ with an oxide layer of 50% U and 50% Zr", "family": "dipole layers between amorphous silica and largely crystalline hafnia", "design": {"dopant": "U", "codopant": "Zr", "share": 50}, "added_cations_1e14_per_cm2": {"U": 3.63, "Zr": 3.63}, "method": "Learned potentials made this structure. NEP89 quenched the two films, and PET-MAD relaxed them, and then, with every mass set to 25 u, melted the middle of the stack at 5000 K, held it at 3200 K for 4.5 ps, cooled it to 1400 K in 9 ps and then to 100 K, and relaxed it. r²SCAN at 500 eV (PAW, Γ point, dipole correction) then relaxed it for up to 12 steps, towards 0.12 eV/Å. Atoms tagged 0 stayed where the potentials put them, and those tagged 2 moved as one body. The undoped stacks' and crystalline oxides' values were calculated beforehand in the DFT code, with the same PAW files. A threshold shift is the vacuum step of a blank, which is the same stack with a layer of HfO₂, less this stack's.", "check_against_measurements": "This method missed its check: for six elements, differences between mean shifts were 0.32 V off, where 0.25 was allowed and predicting no change gives 0.44. That supports a large change's direction, and not its size. The other quantities are unchecked. No measured shift was compared for U. No measured shift was compared for Zr.", "limits": "There is no silicon channel, gate metal or fixed charge, and the layer was put at the interface by hand. The potentials have no explicit long-range electrostatics. PET-MAD's energies favour large dipoles more than r²SCAN's do, so it probably exaggerates differences between layers. The slab's free faces can set its gap. The melt's height is fixed by an assumed volume for each oxide, which the added thickness mostly repeats.", "note": "This is one small glass. Its step scatters from glass to glass by 0.6 to 1.2 V, depending on the layer, so only the mean of many is a prediction. A state's shares are as the DFT code divides it among the atoms, and another division would give other shares.", "zero_of_the_shifts": "The blank only adds HfO₂ to HfO₂, which should shift nothing, yet its vacuum step lies 0.26 ± 0.05 V from that of the stack with no layer, for an unknown cause. So the zero of these shifts is unsure by about that much, and those from the blank were mostly more negative than the measured ones. This layer's mean shift is negative from the blank and positive from the stack with no layer, so the calculation doesn't show which way it moves a threshold.", "threshold_shift_of_all_cells_V": {"mean": -0.184, "standard_error": 0.067, "cells": 123, "mean_from_the_stack_with_no_layer": 0.084}, "r2SCAN": {"vacuum_step_hafnia_less_silica_eV": -0.771, "slab_gap_eV": 1.132, "highest_filled_state_shares": {"O": 0.9, "Si": 0.0, "Hf": 0.03, "Zr": 0.02, "U": 0.05}, "lowest_empty_state_shares": {"O": 0.12, "Si": 0.0, "Hf": 0.0, "Zr": 0.0, "U": 0.87}, "threshold_shift_V": -0.646, "largest_force_left_eV_per_angstrom": 0.11, "dopants": {"U": {"effective_coordination_number": 5.11, "oxygen_bond_angstrom": 2.044, "share_of_its_oxygens_on_Si": 0.38, "share_of_its_oxygens_on_Hf": 0.48}, "Zr": {"effective_coordination_number": 5.18, "oxygen_bond_angstrom": 2.083, "share_of_its_oxygens_on_Si": 0.25, "share_of_its_oxygens_on_Hf": 0.7}}, "Si_O_Si_bridges": 36, "oxygens_on_one_Si": 24, "O_O_bonds": 0}, "structure_from_the_learned_potentials": {"cell_angstrom": [10.5, 10.5, 30.0], "elements": "O O O O O O Si O O O O O Si Si O O Si O O Si O O Si Si O O O Si O Si Si O O O O O Si O O O Si O O Si Si Si O Si Si Si Si Si O O Si Si O O O O O Si O O Si O O O O O O O Hf O Hf Hf O Hf Hf Hf O Hf O O O O O O O Hf Hf O Hf Hf O O O O Hf O O O Hf O O O O Hf O O O O O Hf O O O Hf Hf Hf O Hf O O O Hf Hf O O O O O O O O O O Hf Hf O O O Hf O O Zr O O O O O O Zr O Zr U O U O O O Zr O U O O O O O O O U", "tags": "1101110100001111010000111111010101100110101000101111100111111001100000012111212122221221212121112122112121121112211121111222212211221222212111221111111111111111111111111111", "positions_angstrom": [[8.729, 6.429, 9.816], [1.823, 4.004, 17.664], [5.738, 10.232, 6.332], [5.133, 1.07, 16.624], [1.847, 3.991, 10.421], [2.454, 7.521, 11.491], [6.43, 6.566, 7.56], [0.187, 5.614, 11.515], [1.25, 0.537, 7.445], [0.655, 1.933, 5.325], [3.642, 8.702, 6.77], [6.142, 5.999, 9.082], [5.27, 8.392, 16.988], [3.792, 7.016, 10.675], [10.046, 1.279, 9.094], [2.812, 1.243, 15.028], [0.728, 7.141, 7.961], [2.114, 1.539, 9.589], [9.621, 7.134, 5.415], [8.644, 1.46, 8.3], [10.139, 5.967, 7.719], [3.02, 0.403, 5.652], [3.444, 3.847, 10.727], [1.467, 0.74, 15.843], [1.755, 0.279, 12.507], [8.286, 2.206, 11.879], [9.722, 7.876, 11.82], [0.454, 4.057, 11.214], [0.461, 9.756, 5.22], [3.353, 3.549, 17.823], [0.999, 1.764, 8.482], [4.189, 2.936, 9.55], [2.16, 6.698, 7.309], [0.708, 7.356, 9.566], [3.982, 5.374, 10.82], [4.944, 6.432, 6.846], [1.363, 0.512, 5.829], [7.693, 2.376, 9.23], [6.572, 3.988, 16.182], [7.773, 0.113, 8.073], [3.731, 1.349, 9.471], [8.379, 9.39, 5.903], [5.359, 6.861, 17.502], [7.14, 9.61, 6.96], [4.124, 10.233, 6.71], [3.674, 7.267, 7.481], [7.872, 2.251, 14.697], [10.28, 2.947, 6.31], [10.105, 6.811, 10.61], [8.477, 7.24, 12.79], [7.682, 4.601, 17.124], [8.223, 3.125, 10.556], [0.361, 3.127, 12.553], [0.056, 8.493, 7.366], [9.87, 8.713, 5.913], [4.238, 1.905, 15.581], [7.246, 4.381, 10.793], [4.93, 1.91, 14.122], [3.532, 2.902, 12.06], [7.758, 8.464, 13.543], [5.044, 6.683, 13.968], [9.252, 5.818, 6.362], [8.962, 2.128, 6.848], [4.957, 7.85, 11.397], [7.26, 5.926, 10.341], [9.746, 4.379, 5.719], [3.961, 7.389, 9.076], [6.796, 8.162, 7.624], [7.65, 5.815, 6.768], [4.055, 0.388, 8.203], [0.745, 3.134, 7.625], [4.216, 0.584, 10.809], [5.236, 6.735, 23.25], [7.123, 7.283, 19.592], [1.568, 5.703, 18.984], [0.105, 3.028, 17.199], [5.235, 2.851, 24.724], [5.515, 5.975, 19.262], [3.486, 4.147, 24.354], [0.017, 8.372, 20.631], [1.736, 2.851, 24.726], [6.987, 9.398, 24.351], [10.486, 0.368, 22.965], [6.986, 2.897, 22.769], [3.536, 2.33, 18.921], [5.238, 8.103, 24.721], [5.236, 0.043, 24.776], [4.821, 6.929, 20.948], [3.484, 2.896, 22.769], [10.194, 6.27, 15.502], [3.486, 9.397, 24.351], [8.571, 4.238, 20.693], [6.984, 4.147, 24.354], [10.402, 3.18, 20.641], [8.823, 1.839, 21.198], [9.56, 8.161, 16.041], [3.486, 0.369, 22.962], [1.292, 9.694, 15.582], [8.734, 6.733, 23.251], [10.489, 8.147, 22.765], [3.316, 10.15, 19.088], [0.011, 1.959, 19.066], [10.486, 9.395, 24.352], [1.82, 4.338, 20.547], [3.487, 5.62, 22.964], [6.263, 8.71, 15.685], [2.845, 7.432, 18.857], [1.736, 6.733, 23.249], [9.016, 6.903, 21.216], [9.286, 0.072, 13.948], [6.946, 0.397, 20.064], [8.736, 8.102, 24.722], [8.736, 0.044, 24.78], [1.557, 0.623, 19.385], [3.886, 3.294, 16.335], [1.081, 7.204, 14.238], [10.487, 2.895, 22.772], [7.125, 8.994, 20.699], [7.026, 1.981, 16.672], [8.271, 9.379, 15.393], [3.801, 4.836, 18.73], [5.237, 1.484, 23.251], [3.487, 8.146, 22.767], [1.736, 5.293, 24.777], [5.236, 5.293, 24.778], [3.671, 3.368, 20.753], [1.736, 1.483, 23.253], [8.737, 2.852, 24.726], [10.464, 6.989, 19.167], [1.668, 9.639, 20.999], [8.732, 5.293, 24.78], [6.984, 5.619, 22.964], [1.792, 7.025, 21.103], [6.99, 8.148, 22.766], [1.736, 8.101, 24.72], [6.988, 0.371, 22.963], [1.737, 0.042, 24.779], [8.757, 5.897, 19.498], [10.485, 4.147, 24.355], [5.043, 9.53, 20.888], [6.355, 2.262, 18.604], [5.788, 9.346, 18.214], [8.738, 1.484, 23.254], [10.484, 5.619, 22.966], [7.26, 6.738, 11.779], [1.822, 8.423, 17.173], [5.678, 10.121, 12.962], [5.439, 4.292, 20.667], [8.583, 3.192, 17.384], [9.0, 6.166, 13.833], [1.721, 1.798, 21.098], [7.086, 4.844, 18.657], [7.073, 2.67, 20.546], [1.685, 1.275, 17.342], [1.624, 8.515, 13.003], [5.443, 8.327, 13.42], [10.301, 4.532, 18.911], [9.429, 2.03, 13.646], [8.982, 9.531, 20.734], [9.734, 3.644, 10.236], [3.411, 9.248, 13.545], [5.188, 0.577, 19.083], [8.119, 0.367, 16.651], [3.362, 8.467, 20.608], [3.728, 8.697, 16.558], [0.721, 9.42, 18.655], [10.4, 4.286, 15.666], [8.632, 5.883, 17.014], [5.064, 1.782, 21.072], [0.227, 1.717, 15.458], [1.271, 6.541, 16.955], [3.592, 0.896, 12.783]]}, "structure_after_r2SCAN": {"cell_angstrom": [10.5, 10.5, 30.0], "elements": "O O O O O O Si O O O O O Si Si O O Si O O Si O O Si Si O O O Si O Si Si O O O O O Si O O O Si O O Si Si Si O Si Si Si Si Si O O Si Si O O O O O Si O O Si O O O O O O O Hf O Hf Hf O Hf Hf Hf O Hf O O O O O O O Hf Hf O Hf Hf O O O O Hf O O O Hf O O O O Hf O O O O O Hf O O O Hf Hf Hf O Hf O O O Hf Hf O O O O O O O O O O Hf Hf O O O Hf O O Zr O O O O O O Zr O Zr U O U O O O Zr O U O O O O O O O U", "tags": "1101110100001111010000111111010101100110101000101111100111111001100000012111212122221221212121112122112121121112211121111222212211221222212111221111111111111111111111111111", "positions_angstrom": [[8.726, 6.515, 9.775], [1.876, 4.347, 17.551], [5.738, 10.232, 6.332], [5.198, 1.398, 16.556], [1.864, 4.1, 10.332], [2.465, 7.538, 11.452], [6.43, 6.566, 7.56], [0.139, 5.66, 11.494], [1.25, 0.537, 7.445], [0.655, 1.933, 5.325], [3.642, 8.702, 6.77], [6.142, 5.999, 9.082], [5.356, 8.783, 16.916], [3.818, 7.037, 10.67], [10.05, 1.271, 9.089], [2.855, 1.447, 14.996], [0.728, 7.141, 7.961], [2.119, 1.573, 9.584], [9.621, 7.134, 5.415], [8.644, 1.46, 8.3], [10.139, 5.967, 7.719], [3.02, 0.403, 5.652], [3.453, 3.896, 10.659], [1.5, 1.025, 15.851], [1.872, 0.361, 12.392], [8.346, 2.435, 11.969], [9.757, 7.979, 11.759], [0.478, 4.129, 11.135], [0.461, 9.756, 5.22], [3.413, 3.876, 17.731], [0.999, 1.764, 8.482], [4.183, 2.981, 9.481], [2.16, 6.698, 7.309], [0.727, 7.373, 9.555], [4.024, 5.401, 10.826], [4.944, 6.432, 6.846], [1.363, 0.512, 5.829], [7.717, 2.37, 9.274], [6.634, 4.319, 16.214], [7.773, 0.113, 8.073], [3.732, 1.388, 9.438], [8.379, 9.39, 5.903], [5.489, 7.248, 17.404], [7.14, 9.61, 6.96], [4.124, 10.233, 6.71], [3.674, 7.267, 7.481], [7.801, 2.618, 14.681], [10.28, 2.947, 6.31], [10.097, 6.873, 10.582], [8.485, 7.423, 12.737], [7.744, 4.919, 17.164], [8.26, 3.196, 10.551], [0.444, 3.236, 12.512], [0.056, 8.493, 7.366], [9.87, 8.713, 5.913], [4.264, 2.172, 15.513], [7.293, 4.46, 10.776], [4.935, 2.136, 14.04], [3.5, 2.942, 11.984], [7.812, 8.721, 13.414], [5.185, 6.847, 14.016], [9.252, 5.818, 6.362], [8.962, 2.128, 6.848], [4.968, 7.883, 11.404], [7.273, 6.0, 10.329], [9.746, 4.379, 5.719], [3.961, 7.389, 9.076], [6.796, 8.162, 7.624], [7.65, 5.815, 6.768], [4.055, 0.388, 8.203], [0.745, 3.134, 7.625], [4.234, 0.643, 10.779], [5.333, 7.228, 23.231], [7.182, 7.68, 19.518], [1.644, 6.042, 18.877], [0.151, 3.354, 17.19], [5.332, 3.344, 24.704], [5.556, 6.394, 19.192], [3.583, 4.64, 24.334], [0.13, 8.814, 20.593], [1.833, 3.345, 24.706], [7.084, 9.892, 24.332], [10.583, 0.862, 22.946], [7.083, 3.391, 22.75], [3.563, 2.686, 18.876], [5.335, 8.597, 24.702], [5.333, 0.537, 24.756], [4.894, 7.348, 20.898], [3.581, 3.39, 22.749], [10.175, 6.568, 15.469], [3.583, 9.891, 24.332], [8.675, 4.724, 20.694], [7.081, 4.641, 24.334], [10.467, 3.597, 20.613], [8.886, 2.326, 21.152], [9.446, 8.441, 15.854], [3.583, 0.863, 22.942], [1.263, 9.981, 15.659], [8.831, 7.227, 23.232], [10.586, 8.641, 22.745], [3.415, 10.506, 19.07], [0.114, 2.333, 19.052], [10.583, 9.888, 24.333], [1.921, 4.781, 20.479], [3.584, 6.113, 22.945], [6.299, 9.092, 15.563], [2.971, 7.724, 18.807], [1.832, 7.227, 23.23], [9.029, 7.455, 21.172], [9.321, 0.573, 13.889], [7.046, 0.762, 20.052], [8.833, 8.596, 24.703], [8.832, 0.538, 24.761], [1.677, 1.039, 19.39], [3.901, 3.572, 16.23], [1.035, 7.465, 14.157], [10.584, 3.388, 22.752], [7.314, 9.374, 20.687], [7.063, 2.3, 16.696], [8.292, 9.774, 15.231], [3.899, 5.18, 18.574], [5.334, 1.978, 23.231], [3.584, 8.64, 22.747], [1.833, 5.786, 24.757], [5.332, 5.787, 24.758], [3.728, 3.763, 20.716], [1.833, 1.977, 23.234], [8.834, 3.346, 24.707], [10.578, 7.343, 19.182], [1.782, 10.112, 21.015], [8.829, 5.787, 24.76], [7.082, 6.113, 22.944], [1.887, 7.512, 21.103], [7.086, 8.642, 22.746], [1.832, 8.595, 24.701], [7.085, 0.865, 22.944], [1.834, 0.536, 24.759], [8.825, 6.336, 19.479], [10.582, 4.641, 24.336], [5.169, 9.901, 20.834], [6.392, 2.631, 18.597], [5.86, 9.76, 18.113], [8.835, 1.978, 23.235], [10.581, 6.113, 22.946], [7.285, 6.848, 11.75], [1.946, 8.753, 17.19], [5.644, 10.314, 12.903], [5.475, 4.723, 20.616], [8.634, 3.504, 17.423], [8.976, 6.364, 13.81], [1.845, 2.265, 21.062], [7.146, 5.198, 18.686], [7.126, 3.163, 20.515], [1.764, 1.605, 17.324], [1.647, 8.656, 12.852], [5.484, 8.478, 13.393], [10.369, 4.885, 18.853], [9.43, 2.561, 13.767], [9.137, 10.021, 20.662], [9.771, 3.678, 10.168], [3.433, 9.333, 13.525], [5.298, 0.925, 19.119], [8.188, 0.711, 16.569], [3.45, 8.883, 20.583], [3.804, 9.05, 16.49], [0.882, 9.767, 18.689], [10.264, 4.502, 15.516], [8.724, 6.186, 17.05], [5.165, 2.218, 21.05], [0.287, 2.027, 15.463], [1.266, 6.904, 16.878], [3.687, 0.986, 12.756]]}, "run_times": ["melt and quench of 2 cells with the learned potential PET-MAD, 64 runs (172 atoms): 4,223 to 6,069 s each on 4 vCPUs (AMD EPYC).", "r²SCAN relaxation, 127 runs (172 atoms): 439 to 5,403 s each on 16 vCPUs (AMD EPYC, Intel Xeon).", "HSE06 single point, 4 runs (172 atoms): 706 to 1,193 s each on 16 vCPUs (AMD EPYC, Intel Xeon)."]}